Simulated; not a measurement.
{"formula": "YC2", "space_group": "I4/mmm", "property": "phonon-limited electrical resistivity", "method": {"name": "Harmonic phonons and their coupling to the electrons by linear response in r²SCAN, without spin–orbit coupling, and then the Boltzmann equation, whose result our own script scales to the converged plasma energy", "program": "dft", "known_error": "In our tests it gave 0.35 to 1.6 times the measured resistivities of 37 compounds, and typically 0.85 times."}, "notes": ["The mesh of phonons stands for a supercell 12 Å wide. The electrons' smearing of 0.4 eV, with which the phonons were calculated, can hide a weak charge-density wave. For the sums over the Fermi surface, the phonons and their coupling were interpolated onto a much denser mesh.", "The resistivity that is given without an axis is the inverse of the conductivity's mean over directions, the mean free path is a mean too, and the plasma energy a root mean square.", "In our tests on 20 superconductors, λ in r²SCAN was typically 1.5 times the value inferred from experiment.", "The remaining notes are on the crystal's structure and ground state.", "A real form can lie above another if it is made at high pressure or temperature. DFT can also misrank two forms, as r²SCAN puts rutile above anatase, and hcp Co above bcc."], "caution": "The crystal's structure or ground state is in some doubt; see the notes after the results.", "values": {"resistivity_300K_microohm_cm": 14, "resistivity_by_axis_300K_microohm_cm": {"a": 18, "c": 10}, "resistivity_rise_300K_percent_per_K": 0.4, "resistivity_77K_microohm_cm": 1.9, "resistivity_of_8nm_wire_along_best_of_three_axes_300K_microohm_cm": 18, "current_weighted_mean_free_path_300K_nm": 7.7, "drude_lifetime_300K_fs": 7.0, "electronic_thermal_conductivity_by_wiedemann_franz_300K_W_per_m_K": 51, "plasma_energy_eV": 7.0, "plasma_energy_by_axis_eV": {"a": 6.4, "c": 8.0}, "root_mean_square_fermi_speed_1e6_m_per_s": 1.02, "states_of_both_spins_at_fermi_level_per_eV_per_atom": 0.25, "electron_phonon_coupling_lambda": 0.57, "transport_electron_phonon_coupling": 0.68, "phonon_energy_below_which_half_of_the_transport_coupling_lies_meV": 16, "phonon_energy_below_which_half_of_the_resistivity_at_77K_lies_meV": 14}, "measured": ["Measured: resistivity 30 μΩ cm (CaC2 type, polycrystal, 293 K, hot-pressed, 3-20% porosity).", "Measured: resistivity 30 μΩ cm.", "Measured: resistivity 89 μΩ cm (tetragonal)."], "structure": {"cell": {"a": 3.676, "c": 6.186}, "sites": [["Y", "2a", 0, 0, 0], ["C", "4e", 0, 0, 0.3955]], "relaxed_in": "r²SCAN", "starting_structure": "a measured one from the Crystallography Open Database"}, "ground_state": {"method": "r²SCAN", "program": "dft", "energy_above_hull_meV_per_atom": 53, "magnetic_order": "none"}, "notes_on_the_results": {"notes": ["In μΩ cm, the resistivity is 1207 times the transport coupling, λ_tr, over the square of the plasma energy in eV, times 0.87 for how fully 300 K excites the phonons, and times 0.97 for the rest: the current favours the states that scatter least, and the bands change within kT of the Fermi level. The rise with temperature and the value at 77 K are by Ziman's formula, which at 77 K lay 10 to 80% above the full Boltzmann equation in our tests.", "The wire is a square one along c, the best of three directions at right angles, whose walls scatter every electron diffusely. Wires in other directions may differ: in our two tests on cubic metals, they gave up to 7% more in NiAl, and about twice as much in ReO₃.", "The mean free path isn't scaled to the converged plasma energy, and its convergence with the mesh for the Fermi surface wasn't checked. With an eighth of the points on the mesh for the Fermi surface, the resistivity comes out 1% higher, and the wire's differs by 2%. The full mesh's density of states is within 3% of the converged one. The phonons' own mesh wasn't refined. At q = (0.5, 0, 0.5) in the reciprocal axes of the cell that is given, where a distortion would double the primitive cell, the phonons are merely interpolated, so an instability there could be missed.", "The remaining notes are on the crystal's structure and ground state.", "Another structure of this formula, one from OQMD in space group C2/m, lies 20 meV per atom below the crystal."]}, "run_times": {"this_property": ["r²SCAN single point (3 atoms, 200 k-points): 4 s on 4 vCPUs (AMD EPYC).", "r²SCAN relaxation (3 atoms, 864 k-points, 5 steps): 7 s on 4 vCPUs (AMD EPYC).", "r²SCAN relaxation (3 atoms, 5,488 k-points, 5 steps): 9 s on 16 vCPUs (AMD EPYC).", "r²SCAN DFPT electron–phonon coupling with its ground state, Boltzmann resistivity and Eliashberg equations (3 atoms, 864 k-points, 32-point q-mesh, 16,384-point fine k- and q-mesh): 14 min on 16 vCPUs (AMD EPYC).", "Together these used 3.8 vCPU-hours."]}}